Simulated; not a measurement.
{"formula": "RbHg2RuBr8", "space_group": "P-1", "property": "Mössbauer parameters", "of": {"nucleus": "99Ru"}, "method": {"name": "r²SCAN+rVV10", "program": "dft", "known_error": "In our tests its isomer shifts missed 11 measured ones by 0.06 mm/s on average, of a range of 1.9."}, "notes": ["The parameters are for atoms at rest. Velocities are for the γ ray of 89.4 keV. The coupling is eQVzz, for the excited level's tabulated quadrupole moment Q of +231 mb (Stone, IAEA, INDC(NDS)-0833, 2021).", "The hyperfine field rests on the calculated magnetic order, leaves out its orbital and dipolar parts, which can be as large, and isn't given as a value. In our tests on two oxides, with parallel spins, it was 0.9 and 2.9 times the measured one.", "The isomer shift is against Ru metal, from the density at the nucleus by a straight line that is fitted to the measured shifts of 11 sites. Four of those are complex ions, which we calculated in salts of our own choice. We haven't compared this nucleus's calculated couplings with measured ones.", "Spin–orbit coupling is left out, which can move the gradients at and beside Hg. In our tests it moved some heavy elements' by next to nothing, and Bi's in Bi₂Se₃ by over half.", "The gradients are those of the magnetic state, whose order, uneven filling of the orbitals or slight distortion can give a site a gradient or an asymmetry that the structure's symmetry forbids.", "The gradient at Ru depends on how its open d shell is filled, which spin–orbit coupling, left out here, can change. In our tests on four salts of Fe with nearly degenerate d orbitals, the splittings were mostly 1.6 to 3 times too large.", "The remaining notes are on the crystal's structure and ground state.", "Without a U, the gap in r²SCAN+rVV10 of a compound with moments on an open d shell can be several times too narrow.", "The magnetic orders were compared without spin–orbit coupling, which is strong on Ru, and can change which is lowest.", "r²SCAN+rVV10 can choose the wrong magnetic order, or give one to a crystal that really has none."], "caution": "The crystal's structure or ground state is in some doubt; see the notes after the results.", "structure": {"cell": {"a": 6.689, "b": 6.824, "c": 8.518, "alpha": 70.95, "beta": 84.34, "gamma": 83.74}, "sites": [["Rb", "1a", 0, 0, 0], ["Hg", "2i", 0.5032, 0.4196, 0.267], ["Ru", "1g", 0, 0.5, 0.5], ["Br", "2i", 0.0837, 0.5151, 0.7766], ["Br", "2i", 0.2926, 0.7082, 0.3669], ["Br", "2i", 0.2188, 0.1716, 0.5368], ["Br", "2i", 0.5001, 0.8048, 0.919]], "relaxed_in": "r²SCAN+rVV10", "starting_structure": "a calculated one from the Alexandria database"}, "values": {"sites": {"Ru": {"isomer_shift_mm_per_s": -0.65, "quadrupole_coupling_mm_per_s": -1.38, "Vzz_1e21_V_per_m2": -17.8, "asymmetry": 0.23, "Vzz_axis": "towards a neighbouring Br", "contact_hyperfine_field_T": null}}}, "ground_state": {"method": "r²SCAN+rVV10", "program": "dft", "energy_above_hull_meV_per_atom": 19, "magnetic_order": "ferromagnetic", "kind_of_order_is_decided_in_this_method": false}, "notes_on_the_results": {"notes": ["At Ru the calculation gives a contact hyperfine field of −17.4 T, counted as positive along the crystal's net spin moment.", "By Löwdin's projections, Ru's d orbitals hold 6.94 electrons, and dxy + dx²−y² − (dxz + dyz)/2 − dz² is −0.60, with z along the axis of Vzz. These counts move charge from anions to cations, so they compare only between sites with like neighbours, and to about 0.03 electron. A positive imbalance makes Vzz more positive, but uneven p orbitals, which aren't counted, often outweigh it.", "The remaining notes are on the crystal's structure and ground state.", "The crystal's relaxation moved far from the starting structure.", "The magnetic order is undecided, since the lowest states are too close to rank with confidence.", "The gap depends on the order: in r²SCAN+rVV10 and on the same k-points, another state, with opposed spins and no net moment, has a gap that is 0.06 eV wider."]}, "run_times": {"this_property": ["r²SCAN+rVV10 single point with electric field gradients (12 atoms, 120 k-points, spin-polarised): 57 s on 16 vCPUs (Intel Xeon).", "r²SCAN+rVV10 single point (12 atoms, 120 k-points, spin-polarised): 71 s on 16 vCPUs (Intel Xeon).", "Together these used 34 vCPU-minutes."]}}